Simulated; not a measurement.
{"formula": "Tl6PuO12", "space_group": "R-3", "property": "orbital make-up of the electronic states", "method": {"name": "r²SCAN, with Löwdin's projections of the states", "program": "our DFT code", "known_error": "In our tests on 61 crystals, our DFT code and VASP agreed within 0.05 eV on a centre and 1 point on a share nine times in ten, but another choice of orbitals often changes a share by 10 to 60% of itself, and typically moves a centre by 0.1 eV, or by 0.3 for an early metal's d and 0.7 for a metal's p."}, "notes": ["Our DFT code projects the states on free atoms' orbitals, made orthogonal by Löwdin's method, and our own script averages over energy, so counts and shares are approximate.", "A shell's centre is the mean energy of the middle 80% of its filled states, over all its element's atoms, and its marks are the means around their 10% and 90% points. Its count includes its share of the bonds, so a formally empty shell has one too.", "What a shell has below the lowest energy that is counted, as in the 2s bands of N, O and F, is left out, so its count can be short.", "Energies are from the Fermi level, and states are counted down to −12 eV, or −17 for Tl 6s. A shell may have gaps between its marks, so its centre is a mean and needn't be a level. Weight in a distant band can pull a mark far out, and the centre too.", "In reality the 5f states of Pu are much changed by spin–orbit coupling and by correlation, which are left out, so their figures are only a rough guide.", "Densities of states are of both spins, and are converged to about 5%, except beside narrow peaks and in dips. Those at the Fermi level are averaged over about 0.1 eV, so beside a steep edge they take in its tail.", "The rest of the states lies in shells that aren't named, such as most elements' outer s, or in no orbital, as between the atoms. Most metals' empty p shells aren't projected on, so their neighbours' counts and shares take in part of that weight.", "The d shell of Pu is wide enough to take in part of the neighbours' states, so its weight in the filled states and at the Fermi level can be too high.", "These states are calculated without spin–orbit coupling, which would split Tl 6p.", "The remaining notes are on the crystal's structure and ground state.", "A partly filled 5f shell has several states in r²SCAN, and a calculation can end in one that is up to 0.1 eV per atom above the lowest, with another gap and another ranking of the magnetic orders.", "r²SCAN can give a metal moments that are too large, or that the real one lacks, and can choose the wrong order."], "caution": "The crystal's structure or ground state is in some doubt; see the notes after the results.", "values": {"filled_shells": {"Tl 6s": {"electrons_per_atom": 0.8, "centre_eV": -6.58, "lower_mark_eV": -7.6, "upper_mark_eV": -2.9}, "Tl 6p": {"electrons_per_atom": 0.7, "centre_eV": -4.47, "lower_mark_eV": -6.8, "upper_mark_eV": -2.9}, "Pu 6d": {"electrons_per_atom": 1.7, "centre_eV": -5.04, "lower_mark_eV": -7.2, "upper_mark_eV": -3.3}, "Pu 5f": {"electrons_per_atom": 4.7, "centre_eV": -3.16, "lower_mark_eV": -4.8, "upper_mark_eV": -2.0}, "O 2p": {"electrons_per_atom": 4.7, "centre_eV": -3.74, "lower_mark_eV": -6.7, "upper_mark_eV": -2.1}}, "states_at_the_fermi_level_per_eV_per_atom": 0.085, "mean_states_per_eV_per_atom_in_ranges_from_the_fermi_level": {"−1.5 to 0 eV": 0.035, "−0.3 to 0 eV": 0.082, "0 to 0.3 eV": 0.23, "0 to 1.5 eV": 0.41}, "shares_at_the_fermi_level_percent": {"O 2p": 30, "Tl 6s": 29, "Pu 5f": 21, "Tl 6p": 7, "the rest": 13}, "states_at_the_fermi_level_per_eV_per_atom_of_its_element": {"Tl 6s": 0.077, "Tl 6p": 0.018, "Pu 6d": 0.003, "Pu 5f": 0.34, "O 2p": 0.04}}, "structure": {"cell": {"a": 9.925, "c": 9.604}, "sites": [["Tl", "18f", 0.035, 0.25, 0.6455], ["Pu", "3a", 0, 0, 0], ["O", "18f", 0.0174, 0.2221, 0.3965], ["O", "18f", 0.0234, 0.1785, 0.8821]], "relaxed_in": "r²SCAN", "starting_structure": "a calculated one from the Alexandria database"}, "ground_state": {"method": "r²SCAN", "program": "our DFT code", "energy_above_hull_meV_per_atom": 37, "magnetic_order": "ferromagnetic", "kind_of_order_is_decided_in_this_method": false}, "notes_on_the_results": {"notes": ["Within 1.5 eV of the Fermi level the density of states, per eV and atom and averaged over about 0.1 eV, is highest (0.81) at +0.50 eV. It stays above half of that from +0.23 to +0.83 eV. Unaveraged, it is under 0.002, as in a gap or a very light band, from about −1.72 to −1.17 eV.", "The remaining notes are on the crystal's structure and ground state.", "The ground state's moments on plutonium are the spins alone, without the orbital moments that spin–orbit coupling brings. The real moments on plutonium, and their order, may be quite different, or they may vanish.", "The magnetic order is undecided, since the lowest states are too close to rank with confidence.", "The ground state's Fermi level lies about 1.3 eV above a gap of about 0.5 eV, with 1 electron between them for every 19 atoms. r²SCAN puts the filled 5f levels of plutonium too high and the empty ones too low, which can close a gap, and then makes its magnetic order unreliable. Such salts are usually insulators, so the real crystal may well have a gap.", "Spin–orbit coupling takes the ground state's density of states at the Fermi level from 0.08 to 0.22 per eV per atom."]}, "run_times": {"this_property": ["Our DFT code, r²SCAN single point with density of states (19 atoms, 6×6×6 k-mesh, 10×10×10 k-mesh for the density of states, spin-polarised): 2.5 min on 16 vCPUs (Intel Xeon)."]}}